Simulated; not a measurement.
{"formula": "Tl4Ta2S11", "space_group": "P-1", "property": "the band gap in LAK, TASK, mTASK or HLE17, semilocal stand-ins for a hybrid", "method": {"name": "a meta-GGA made for gaps, starting from the crystal as relaxed in r²SCAN+rVV10", "program": "VASP 6.6.1", "settings": {"functional": "mTASK"}, "run_in": "mTASK", "in_general": "Each meta-GGA is self-consistent on the ground state's structure and magnetic order, without spin–orbit coupling. Against measured gaps, our mean signed errors for s–p semiconductors and for insulators over 4.5 eV were: TASK +0.1 and −0.5 eV, mTASK +0.4 and +0.5, LAK −0.2 and −2.4, HLE17 −0.3 and −1.7, and r²SCAN −0.6 and −2.5. All were low for oxides with empty d shells, and TASK averaged −0.7 in oxides and fluorides. VASP gives the levels, and our own scripts find the band edges. Any check in GPAW calls Libxc through a wrapper of our own for LAK and HLE17, and makes some of its PAW files afresh.", "caveats": ["With Tl, Pb or Bi, mTASK's gaps lay 1.0 eV over the measured ones on average in our six tests, partly for want of spin–orbit coupling."]}, "notes": ["With Tl, Pb or Bi, mTASK's gaps lay 1.0 eV over the measured ones on average in our six tests, partly for want of spin–orbit coupling."], "structure": {"cell": {"a": 7.716, "b": 8.872, "c": 13.251, "alpha": 73.02, "beta": 88.76, "gamma": 85.9}, "sites": [["Tl", "2i", 0.0035, 0.278, 0.3834], ["Tl", "2i", 0.2494, 0.5902, 0.9169], ["Tl", "2i", 0.2819, 0.0278, 0.9316], ["Tl", "2i", 0.4347, 0.2391, 0.522], ["Ta", "2i", 0.1644, 0.8887, 0.3105], ["Ta", "2i", 0.3824, 0.631, 0.198], ["S", "2i", 0.0295, 0.3208, 0.616], ["S", "2i", 0.0966, 0.9337, 0.7484], ["S", "2i", 0.1028, 0.5589, 0.1532], ["S", "2i", 0.1081, 0.8003, 0.1318], ["S", "2i", 0.1322, 0.1381, 0.1693], ["S", "2i", 0.2296, 0.9593, 0.4571], ["S", "2i", 0.2307, 0.5989, 0.3903], ["S", "2i", 0.3826, 0.5156, 0.685], ["S", "2i", 0.4583, 0.3467, 0.257], ["S", "2i", 0.4666, 0.8675, 0.2465], ["S", "2i", 0.4813, 0.2994, 0.9636]], "relaxed_in": "r²SCAN+rVV10", "starting_structure": "a measured one from the Crystallography Open Database"}, "values": {"band_gap_in_mTASK_in_eV": 2.12, "excess_of_the_least_direct_gap_over_the_band_gap_in_mTASK_in_eV": 0.06}, "notes_on_the_results": {"notes": ["Band gap in mTASK, by VASP, on the structure that r²SCAN+rVV10 gave: 2.12 eV, indirect, from a point near k = (−0.17, 0.21, 0.03) to the zone-boundary point k = (0, 0.5, 0.5). At their nearest, the two edges' k-points lie 0.29 Å⁻¹ apart. The least direct gap is 2.18 eV, at a point near k = (−0.17, 0.38, 0.28). Here k is in the reciprocal axes of the conventional cell.", "Band gap in r²SCAN+rVV10 itself, by our DFT code in the ground state: 1.59 eV, indirect, from a point near k = (−0.16, 0.21, 0.04) to the zone-boundary point k = (0, 0, 0.5)."]}, "run_times": {"this_calculation": ["VASP, mTASK ground state and band-edge search (34 atoms, 18 k-points): 76 min on 16 vCPUs (AMD EPYC)."]}}